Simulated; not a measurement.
{"formula": "Ni5Te", "space_group": "C2/m", "property": "orbital make-up of the electronic states", "method": {"name": "r²SCAN, with Löwdin's projections of the states", "program": "our DFT code", "known_error": "In our tests on 61 crystals, our DFT code and VASP agreed within 0.05 eV on a centre and 1 point on a share nine times in ten, but another choice of orbitals often changes a share by 10 to 60% of itself, and typically moves a centre by 0.1 eV, or by 0.3 for an early metal's d and 0.7 for a metal's p."}, "notes": ["Our DFT code projects the states on free atoms' orbitals, made orthogonal by Löwdin's method, and our own script averages over energy, so counts and shares are approximate.", "A shell's centre is the mean energy of the middle 80% of its filled states, over all its element's atoms, and its marks are the means around their 10% and 90% points. Its count includes its share of the bonds, so a formally empty shell has one too.", "Energies are from the Fermi level, and states are counted down to −12 eV, or −17 for Te 5s and Te 5p. A shell may have gaps between its marks, so its centre is a mean and needn't be a level. Weight in a distant band can pull a mark far out, and the centre too.", "Densities of states are of both spins, and are converged to about 5%, except beside narrow peaks and in dips. Those at the Fermi level are averaged over about 0.1 eV, so beside a steep edge they take in its tail.", "The rest of the states lies in shells that aren't named, such as most elements' outer s, or in no orbital, as between the atoms. Most metals' empty p shells aren't projected on, so their neighbours' counts and shares take in part of that weight.", "These states are calculated without spin–orbit coupling, which would split Te 5p."], "caution": "The crystal's structure or ground state is in some doubt; see the notes after the results.", "structure": {"cell": {"a": 8.004, "b": 3.659, "c": 5.151, "beta": 108.48}, "sites": [["Ni", "2a", 0, 0, 0], ["Ni", "4i", 0.3287, 0, 0.1538], ["Ni", "4i", 0.3338, 0, 0.6802], ["Te", "2c", 0, 0, 0.5]], "relaxed_in": "r²SCAN", "starting_structure": "a calculated one from the Alexandria database"}, "values": {"filled_shells": {"Ni 3d": {"electrons_per_atom": 8.9, "centre_eV": -1.87, "lower_mark_eV": -3.7, "upper_mark_eV": -0.4}, "Te 5s": {"electrons_per_atom": 1.7, "centre_eV": -13.73, "lower_mark_eV": -14.7, "upper_mark_eV": -7.0}, "Te 5p": {"electrons_per_atom": 4.1, "centre_eV": -6.42, "lower_mark_eV": -8.2, "upper_mark_eV": -3.0}}, "states_at_the_fermi_level_per_eV_per_atom": 0.93, "mean_states_per_eV_per_atom_in_ranges_from_the_fermi_level": {"−1.5 to 0 eV": 2.12, "−0.3 to 0 eV": 1.5, "0 to 0.3 eV": 0.72, "0 to 1.5 eV": 0.5}, "shares_at_the_fermi_level_percent": {"Ni 3d": 89, "Te 5p": 5, "Te 5s": 2, "the rest": 5}, "states_at_the_fermi_level_per_eV_per_atom_of_its_element": {"Ni 3d": 0.99, "Te 5s": 0.087, "Te 5p": 0.28}}, "ground_state": {"method": "r²SCAN", "program": "our DFT code", "energy_above_hull_meV_per_atom": 156, "magnetic_order": "antiferromagnetic", "kind_of_order_is_decided_in_this_method": false}, "notes_on_the_results": {"notes": ["Within 1.5 eV of the Fermi level the density of states, per eV and atom and averaged over about 0.1 eV, is highest (2.80) at −1.40 eV. Within 1.5 eV of the Fermi level it is lowest (0.30) at +1.30 eV.", "The remaining notes are on the crystal's structure and ground state.", "The magnetic order is undecided, since the lowest states are too close to rank with confidence. DFT often gives a metal weak moments that the real one lacks, so this one's may not be real."]}, "run_times": {"this_property": ["Our DFT code, r²SCAN single point with density of states (12 atoms, 378 k-points, 2,240-point k-mesh for the density of states, spin-polarised): 8.6 min on 16 vCPUs (Intel Xeon)."]}}